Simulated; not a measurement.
{"formula": "Ba2Mn2PO3F7", "space_group": "P2_1/c", "property": "Bader charges", "method": {"name": "r²SCAN+U (U = 1.7 eV on Mn), with Bader's analysis of the density", "program": "our DFT code", "known_error": "In our tests on over 100 crystals, our DFT code's and VASP's mean charges of an element differed by 0.01 e in the median, and by about 0.3 e at most, in perchlorates, where our DFT code's match a calculation with all the electrons."}, "notes": ["A Bader charge is not an oxidation state: in a salt it's usually smaller, and in an alloy it also counts how the atoms share the space.", "Our own script averages the atoms' charges, and gives any maximum of the density on a bond between two like atoms of a non-metal or metalloid to those atoms.", "The remaining notes are on the crystal's structure and ground state.", "In our tests on five chlorides and bromides, the gap in r²SCAN with a U was up to 1.5 eV too narrow. We have tested no fluoride, whose gap may be several eV too narrow.", "r²SCAN+U can choose the wrong magnetic order, or give one to a crystal that really has none."], "values": {"mean_charges_e": {"Ba": 1.74, "Mn": 1.62, "P": 3.88, "O": -1.57, "F": -0.84}, "mean_basin_volumes_Å3": {"Ba": 24.2, "Mn": 10.0, "P": 2.8, "O": 15.7, "F": 15.0}}, "structure": {"cell": {"a": 12.29, "b": 7.579, "c": 9.83, "beta": 102.67}, "sites": [["Ba", "4e", 0.0872, 0.1132, 0.3443], ["Ba", "4e", 0.4107, 0.142, 0.1451], ["Mn", "4e", 0.1137, 0.635, 0.5214], ["Mn", "4e", 0.386, 0.6214, 0.0224], ["P", "4e", 0.2505, 0.6153, 0.2767], ["O", "4e", 0.1447, 0.6527, 0.1704], ["O", "4e", 0.2521, 0.6953, 0.4204], ["O", "4e", 0.3573, 0.6463, 0.2299], ["F", "4e", -0.0003, 0.1902, 0.596], ["F", "4e", 0.0273, 0.0602, 0.8822], ["F", "4e", 0.21, 0.038, 0.1592], ["F", "4e", 0.2476, 0.0917, 0.8057], ["F", "4e", 0.2897, 0.1041, 0.4928], ["F", "4e", 0.4773, 0.554, 0.8697], ["F", "4e", 0.5018, 0.1688, 0.9208]], "relaxed_in": "r²SCAN+U (U = 1.7 eV on Mn)", "starting_structure": "a calculated one from the Open Quantum Materials Database"}, "ground_state": {"method": "r²SCAN+U", "program": "our DFT code", "energy_above_hull_meV_per_atom": 0, "magnetic_order": "antiferromagnetic"}, "run_times": {"this_property": ["Our DFT code, r²SCAN+U single point with Bader charges (60 atoms, 48 k-points, spin-polarised): 4.7 min on 16 vCPUs (AMD EPYC)."]}}